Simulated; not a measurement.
{"formula": "CuAsO4", "space_group": "C2/m", "property": "band gap under pressure", "method": {"name": "r²SCAN+rVV10, from cells of slightly less and more volume with the shape and atoms relaxed, at 0 K", "program": "dft", "known_error": "In our tests of r²SCAN on nine mostly stiff crystals without moments, the gap's dE/d ln V was on average 1.0 eV from the measured one and its dE/dP 7 meV per GPa, though a soft crystal's error per GPa can be many times that."}, "notes": ["Its molecules, chains or layers are only weakly bound to one another, so the modulus, and any slope per GPa, is rough.", "The remaining notes are on the crystal's structure and ground state.", "In our tests on oxides and fluorides of Cu or Ag that is beyond divalent, the gap in r²SCAN+rVV10 was typically 45 to 65% narrower than HSE06's, which may itself be too wide."], "caution": "The crystal's structure or ground state is in some doubt; see the notes after the results.", "values": {"gap_slope_with_pressure_meV_per_GPa": -72.9, "gap_slope_with_log_volume_eV": 1.71, "least_direct_gap_slope_with_log_volume_eV": 2.29, "hydrostatic_bulk_modulus_GPa": 23.4}, "structure": {"cell": {"a": 9.308, "b": 2.714, "c": 5.533, "beta": 89.29}, "sites": [["Cu", "2a", 0, 0, 0], ["As", "2d", 0, 0.5, 0.5], ["O", "4i", 0.1202, 0, 0.5816], ["O", "4i", 0.4219, 0, 0.8221]], "relaxed_in": "r²SCAN+rVV10", "starting_structure": "a calculated one from the Alexandria database"}, "ground_state": {"method": "r²SCAN+rVV10", "program": "dft", "energy_above_hull_meV_per_atom": 129, "band_gap_eV": 0.82, "magnetic_order": "none"}, "notes_on_the_results": {"notes": ["With 2% less and more volume (steps of 0.02 in ln V), and the shape and atoms relaxed, the pressure changes by +0.52 and −0.41 GPa, which is a bulk modulus of 23.4 GPa. Each 1% of volume changes a by 0.76%, b by 0.01% and c by 0.22%, and the angles too.", "The r²SCAN+rVV10 gap changes by −36 meV when squeezed and by +32 meV when stretched, so dE/d ln V is 1.71 eV and dE/dP is −72.9 meV per GPa.", "The least direct gap changes by −47 meV when squeezed and by +44 meV when stretched, so its dE/d ln V is 2.29 eV and its dE/dP is −97.6 meV per GPa.", "The remaining notes are on the crystal's structure and ground state.", "Another structure of this formula, one built by analogy with a form of AuAsO₄, in space group C2/c, lies 50 meV per atom below the crystal."]}, "run_times": {"this_property": ["r²SCAN+rVV10 relaxation in a fixed cell, 9 runs (6 atoms, 540 k-points): from 4 s (2 steps) to 27 s (4 steps) on 16 vCPUs, summing to 80 s.", "r²SCAN+rVV10 single point with band energies, 3 runs (6 atoms, 384 k-points): from 18 s (bands at 107 k-points) to 20 s (bands at 111 k-points) on 4 vCPUs (Intel Xeon), summing to 57 s.", "Together these used 25 vCPU-minutes."]}}